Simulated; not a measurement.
{"formula": "V4MnRu", "space_group": "P4/mmm", "property": "Bader charges", "method": {"name": "r²SCAN, with Bader's analysis of the density", "program": "our DFT code", "known_error": "In our tests on over 100 crystals, our DFT code's and VASP's mean charges of an element differed by 0.01 e in the median, and by about 0.3 e at most, in perchlorates, where our DFT code's match a calculation with all the electrons."}, "notes": ["Sites are numbered by element in the order of the structure's list, and are given only where an element's atoms differ by 0.05 e or more.", "A Bader charge is not an oxidation state: in a salt it's usually smaller, and in an alloy it also counts how the atoms share the space.", "Our own script averages the atoms' charges, and gives any maximum of the density on a bond between two like atoms of a non-metal or metalloid to those atoms.", "Electrons between the atoms, as in an electride, count as an atom's unless the density has a maximum there.", "The remaining notes are on the crystal's structure and ground state.", "r²SCAN can give a metal moments that are too large, or that the real one lacks, and can choose the wrong order."], "values": {"mean_charges_e": {"V": 0.49, "Mn": -0.66, "Ru": -1.28}, "charges_of_unlike_sites_e": {"V1": 0.55, "V2": 0.42}, "mean_basin_volumes_Å3": {"V": 11.5, "Mn": 14.6, "Ru": 18.1}}, "structure": {"cell": {"a": 2.956, "c": 8.99}, "sites": [["V", "2g", 0, 0, 0.3306], ["V", "2h", 0.5, 0.5, 0.1639], ["Mn", "1a", 0, 0, 0], ["Ru", "1d", 0.5, 0.5, 0.5]], "relaxed_in": "r²SCAN", "starting_structure": "a calculated one from the Open Quantum Materials Database"}, "ground_state": {"method": "r²SCAN", "program": "our DFT code", "energy_above_hull_meV_per_atom": 27, "magnetic_order": "antiferromagnetic"}, "run_times": {"this_property": ["Our DFT code, r²SCAN single point with Bader charges (12 atoms, 576 k-points, spin-polarised): 51 s on 16 vCPUs (AMD EPYC)."]}}